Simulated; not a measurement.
{"formula": "Sr2Pb2GdCu3O8", "space_group": "P4/mmm", "property": "altermagnetism and spin splitting", "method": {"name": "r²SCAN+U (U = 3 eV on Cu)", "program": "dft", "known_error": "Its classing of a given order agreed with a second analysis for all 137 antiferromagnets in our tests, so it is as sure as the calculated order and structure."}, "notes": ["The values leave out spin–orbit coupling.", "The remaining notes are on the crystal's structure and ground state.", "In our tests on ten oxides and oxychlorides of divalent Cu, the gap in r²SCAN with a U missed measured ones by 0.4 eV on average, and was from 1.0 too narrow to 0.4 too wide.", "With spin–orbit coupling a gap in r²SCAN+U is usually too narrow, so it needn't be nearer the real one than the gap without.", "r²SCAN+U can choose the wrong magnetic order, or give one to a crystal that really has none.", "Where Cu is beyond divalent, the gap and the moments can be false: r²SCAN with a U gave both to LaCuO₃, whose films are paramagnetic metals (Wang et al., arXiv:2504.07369, 2025)."], "caution": "The crystal's structure or ground state is in some doubt; see the notes after the results.", "structure": {"cell": {"a": 3.82, "c": 15.845}, "sites": [["Sr", "2g", 0, 0, 0.2205], ["Pb", "2h", 0.5, 0.5, 0.3865], ["Gd", "1a", 0, 0, 0], ["Cu", "1b", 0, 0, 0.5], ["Cu", "2h", 0.5, 0.5, 0.1067], ["O", "2g", 0, 0, 0.3826], ["O", "2h", 0.5, 0.5, 0.2511], ["O", "4i", 0, 0.5, 0.0938]], "relaxed_in": "r²SCAN+U (U = 3 eV on Cu)", "starting_structure": "a calculated one from the Materials Project"}, "values": {"is_altermagnet": false, "largest_spin_moment_within_a_sphere_μB": 6.89}, "ground_state": {"method": "r²SCAN+U", "program": "dft", "energy_above_hull_meV_per_atom": 13, "magnetic_order": "antiferromagnetic"}, "notes_on_the_results": {"notes": ["In the calculated order, Cu spins are opposed in all of the Cu2–Cu2 pairs at 3.38 Å and in all at 3.82 Å. In the calculated order, Gd spins are opposed in all of the Gd–Gd pairs at 3.82 Å and in none at 5.40 Å. An element's sites are numbered as they come in the structure. The real crystal's pattern can be another.", "It isn't an altermagnet, since a translation takes one spin's atoms to the other's, which makes the two spins' bands the same at every k-point. None of the orders that were searched is one.", "The remaining notes are on the crystal's structure and ground state.", "The ground state's band edges weren't searched for again with spin–orbit coupling, so its gap with that may be too wide."]}}